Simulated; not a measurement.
{"formula": "Mg2CdZn2Se5", "space_group": "Imm2", "property": "Seebeck coefficient against doping and temperature", "of": {"carriers": "electrons"}, "method": {"name": "Boltzmann equation at a constant relaxation time, on HSE06's bands with spin–orbit coupling, as our own script fitted them to its levels and r²SCAN's", "program": "The DFT code and BoltzTraP2 26.3.1", "known_error": "In our only tests with gaps over 1 eV in r²SCAN, on three oxides and TiCoSb, whose gaps reach 2.2 eV, it fell short of all 14 measured coefficients, typically by a third. Our checks add no k-points between the lines that a note describes, so a value can occasionally be off by several times what they show, above all where many bands cross near an edge, as in a supercell."}, "notes": ["Each mass is that of one parabolic band with as many electrons and the same conductivity or Seebeck coefficient.", "The values without an axis are for grains of all orientations side by side.", "While one sign of carrier conducts, the coefficient depends on how the relaxation time changes with energy, and not on its length. The second set of values has scattering in proportion to the density of states, which in doped crystals missed measurements by more, nearly always falling short, and sometimes had the wrong sign.", "The highest power factor is sought among the dopings of 10¹⁷ to 10²¹ per cm³ that give the coefficient the carriers' own sign, and leave the Fermi level within 0.5 eV of the gap.", "Doping only moves the Fermi level in the static crystal's bands, which is crude at 10²¹ per cm³. Phonon drag and polarons are left out, and whether the crystal can be so doped or so heated isn't calculated.", "The remaining notes are on the crystal's structure and ground state.", "The gap in r²SCAN+rVV10 is typically 20 to 30% too narrow, by our tests."], "caution": "Some of these results are doubtful; see the notes after them.", "values": {"net_doping_per_cm3": [1e+18, 1e+19, 1e+20, 1e+21], "seebeck_coefficient_microvolt_per_K": {"300 K": [-264, -100, -26, null], "600 K": [-354, -170, -52, null], "900 K": [-409, -219, -76, null]}, "seebeck_coefficient_with_scattering_by_density_of_states_microvolt_per_K": {"300 K": [-219, -67, -9, null], "600 K": [-303, -124, -20, null], "900 K": [-353, -166, -33, null]}, "seebeck_coefficient_by_axis_microvolt_per_K": {"a": {"300 K": [-265, -101, -26, null], "600 K": [-354, -171, -53, null], "900 K": [-410, -220, -78, null]}, "b": {"300 K": [-264, -100, -26, null], "600 K": [-354, -170, -51, null], "900 K": [-408, -218, -74, null]}, "c": {"300 K": [-264, -101, -26, null], "600 K": [-354, -170, -52, null], "900 K": [-409, -219, -76, null]}}, "conductivity_over_relaxation_time_1e18_per_ohm_m_s": {"300 K": [0.16, 1.6, 12, null], "600 K": [0.15, 1.5, 12, null], "900 K": [0.15, 1.4, 12, null]}, "conductivity_over_relaxation_time_by_axis_1e18_per_ohm_m_s": {"a": {"300 K": [0.17, 1.7, 13, null], "600 K": [0.16, 1.6, 13, null], "900 K": [0.16, 1.5, 13, null]}, "b": {"300 K": [0.16, 1.5, 12, null], "600 K": [0.15, 1.5, 12, null], "900 K": [0.14, 1.4, 11, null]}, "c": {"300 K": [0.16, 1.5, 12, null], "600 K": [0.15, 1.5, 12, null], "900 K": [0.14, 1.4, 11, null]}}, "fermi_level_above_the_conduction_band_bottom_eV": {"300 K": [-0.01, 0.09, 0.4, null], "600 K": [-0.08, 0.07, 0.4, null], "900 K": [-0.17, 0.03, 0.38, null]}, "conductivity_mass_in_electron_masses": {"300 K": [0.17, 0.18, 0.23, null], "600 K": [0.18, 0.19, 0.23, null], "900 K": [0.19, 0.2, 0.24, null]}, "seebeck_mass_in_electron_masses": {"300 K": [0.16, 0.17, 0.19, null], "600 K": [0.17, 0.17, 0.19, null], "900 K": [0.17, 0.17, 0.19, null]}, "highest_power_factor_over_relaxation_time_1e10_W_per_m_K2_s": {"300 K": 1.6, "600 K": 4.5, "900 K": 8.0}, "doping_at_that_power_factor_per_cm3": {"300 K": 6e+18, "600 K": 2e+19, "900 K": 3e+19}, "seebeck_coefficient_at_that_power_factor_microvolt_per_K": {"300 K": -135, "600 K": -134, "900 K": -137}, "gap_of_these_bands_eV": 2.4}, "structure": {"cell": {"a": 4.116, "b": 20.595, "c": 5.891}, "sites": [["Mg", "4d", 0, 0.2003, 0], ["Cd", "2a", 0, 0, 0.0048], ["Zn", "4d", 0, 0.4004, 0.0013], ["Se", "2b", 0, 0.5, 0.2265], ["Se", "4d", 0, 0.1029, 0.2705], ["Se", "4d", 0, 0.3035, 0.2442]], "relaxed_in": "r²SCAN+rVV10", "starting_structure": "a calculated one, made by putting other elements into a structure from the Materials Project or the Crystallography Open Database and relaxing it with the learned potential PET-OMat"}, "ground_state": {"method": "r²SCAN+rVV10", "program": "dft", "energy_above_hull_meV_per_atom": 21, "magnetic_order": "none"}, "notes_on_the_results": {"notes": ["The bands are r²SCAN's, corrected by a fit to HSE06's own levels at 36 k-points. Near the edges the fit misses a point that is left out of it by about 2 meV, on average.", "The bands have a gap of 2.40 eV, against a gap of 1.95 eV in r²SCAN with spin–orbit coupling.", "Within 0.3 eV of their bottom, the conduction bands have minima at Γ (one valley).", "The sums count the calculated bands' states within 1.2 eV of the band edges, with BoltzTraP2's limit on the Fermi function's argument (fd._FD_XMAX) set to 60. For the second set, our script finds the mean squared velocity at each energy in bins of 0.005 meV, on up to eight randomly shifted k-meshes.", "BoltzTraP2 interpolated the bands from 535 k-points that symmetry leaves distinct, and misses further points near the edges by about 1 meV. The crystal's lattice planes lie up to 10.3 Å apart, so each k-point near a band edge was put on a line of 16 across the zone, at right angles to those planes. As a check, the sums were repeated with lines of half as many, and with a Fourier series that is smoother from one line to the next, each time with other random shifts. That changes the given tables of Seebeck coefficients and conductivities by 1% or less, with a coefficient's size taken as at least 86 μV/K and at most 500.", "A null Seebeck coefficient at one doping is where the Fermi level would lie over 0.5 eV beyond the gap, which wasn't calculated."]}, "run_times": {"this_property": ["r²SCAN single point, 2 runs (10 atoms): 15 s (160 k-points) and 21 s (40 k-points) on 4 vCPUs (AMD EPYC).", "r²SCAN single point with band energies, 2 runs (10 atoms, 40 k-points): 7 s (bands at 8 k-points) and 20 s (bands at 60 k-points) on 4 vCPUs (AMD EPYC 9R45).", "r²SCAN+SOC single point with band energies, 9 runs (10 atoms, 40 k-points): from 15 s (bands at 6 k-points) to 51 s (bands at 97 k-points) on 16 vCPUs, summing to 5.7 min.", "r²SCAN+SOC single point with band energies (10 atoms, 40 k-points, bands at 4 k-points): 35 s on 4 vCPUs (AMD EPYC).", "Gaussian-process model of a hybrid's correction to the bands, 3 runs: 1 to 2 s each on 4 vCPUs (AMD EPYC), summing to 4 s.", "HSE06+SOC single point with band energies, 2 runs (10 atoms, 15 k-points, light settings): 3.7 min (bands at 12 k-points) and 5.6 min (bands at 18 k-points) on 16 vCPUs (AMD EPYC).", "BoltzTraP2, band interpolation and Boltzmann transport, 3 runs (10 atoms, 14 bands): from 25 s to 42 s (both of those: 535 irreducible k-points) on 4 vCPUs (Intel Xeon), summing to 94 s.", "BoltzTraP2, band interpolation and search for valleys (10 atoms, 14 bands, 153 irreducible k-points): 8 s on 4 vCPUs (Intel Xeon).", "Together these used 4.2 vCPU-hours."]}}